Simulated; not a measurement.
{"formula": "Cs2TcF6", "space_group": "P-3m1", "property": "band gap", "method": {"name": "HSE06, without phonons or spin–orbit coupling", "program": "dft", "known_error": "In our one test on a magnet of a 4d or 5d metal HSE06's gap was about 2 eV wider than the measured one, and in 44 magnetic insulators of 3d metals it missed by 0.7 eV on average."}, "notes": ["Whether the gap is direct is judged in the zone of the magnetic cell, which is twice as large as the crystal's primitive cell and folds its bands.", "Excitations within a partly filled d shell can absorb light far below this gap.", "The remaining notes are on the crystal's structure and ground state.", "r²SCAN can choose the wrong magnetic order, or give one to a crystal that really has none."], "structure": {"cell": {"a": 6.264, "c": 4.984}, "sites": [["Cs", "2d", "1/3", "2/3", 0.2972], ["Tc", "1a", 0, 0, 0], ["F", "6i", 0.1496, 0.8504, 0.7842]], "relaxed_in": "r²SCAN", "starting_structure": "a measured one from the Crystallography Open Database"}, "values": {"band_gap_eV": 4.49, "gap_type": "indirect, but nearly direct", "least_direct_gap_eV": 4.5}, "ground_state": {"method": "r²SCAN", "program": "dft", "energy_above_hull_meV_per_atom": 0, "band_gap_eV": 2.88, "magnetic_order": "antiferromagnetic"}, "notes_on_the_results": {"notes": ["The remaining notes are on the crystal's structure and ground state.", "An estimate puts this formula's other structure higher. It rests on a stored DFT result in the DFT code's r²SCAN."]}, "run_times": {"this_property": ["HSE06 single point with band energies (18 atoms, 30 k-points, bands at 5 k-points, spin-polarised): 49 s on 16 vCPUs (AMD EPYC)."]}}